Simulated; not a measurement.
{"property": "formation energy and charge levels of a defect in a 2D semiconductor or insulator", "host": "monolayer phosphorene (black phosphorus)", "formula": "P", "defect": "Mn on a site of P", "symbol": "Mn_P", "series": ["Atoms on a site of P, in monolayer phosphorene, with what is put in changing", "Monolayers with Mn on the site of an atom, with the host changing"], "method": "Plane-wave PAW DFT in our DFT code, on a free-standing monolayer that repeats only in its plane, with no symmetry and no vibrations. r²SCAN+rVV10 made 111 rough relaxations in a cell of 48 sites at one k-point, from different sites, remade bonds, random moves and net spins, and from the lowest neutral shapes among 120 relaxations in a learned potential. The search had no starts from the learned potential PET-MAD. In 3,051 other cases its starts gave a neutral form over 0.1 eV (4% of a typical gap) below the other first starts' in 1.0%, and such a form of another defect in 2.4%. That test covered only neutral states. r²SCAN+rVV10 relaxed the lowest few at each charge in the main cell of 144 sites at Γ, and HSE06, which has no dispersion here, relaxed the lowest few of those, and each charge's shape at the next. r²SCAN+rVV10 also tried HSE06's lowest. rev-vdW-DF2 relaxed only r²SCAN+rVV10's lowest, or failing that HSE06's. Each of these three functionals has its own lattice, which is held. Forces were brought under 0.025 eV/Å. The charges from −2 to +2 were tried. The screened hybrid is a single point on HSE06's structure. It is r²SCAN with a share of exact exchange that follows the sheet's calculated screening, from 7% at short range to 100% at long range. Spin–orbit coupling is only in the values that name it, which are single points with any moment along the normal. Each listed charge's lowest state in the main cell was tested by our DFT code's search for lower electronic states. A charged cell is corrected to a lone defect by our own form of the dielectric-slab correction (after Komsa and others, Phys. Rev. X 4, 031044), with r²SCAN+rVV10's static polarisabilities and the far atoms' potentials.", "lab_check_and_known_error": "This kind missed its lab check for levels, sites and ionisation energies, and passed it for the type of doping. The levels were measured by tunnelling in Mo and W dichalcogenides on substrates, while these sheets are free, and are themselves uncertain by 0.1 to 0.35 eV. With spin–orbit shifts added, HSE06's one-electron levels missed 21 measured depths by 0.30 eV on average (14% of the gap, against a mark of 10%), mostly by being shallower, and ordered 87% of clearly different pairs rightly. Its charge transition levels missed 12 by 0.29 eV (15%), the screened hybrid's by 0.27 (14%), and both ordered only 55% rightly. HSE06 had the measured type of doping in 24 of 26 cases, and the site, shape or spin in 10 of 14, some of them measured on thicker crystals, and two hosts' ionisation energies missed by 3% on average. Before doubtful measurements were set aside those were 25 of 29, 10 of 15 and, for three hosts, 6%. No formation energy was checked against a measurement. In r²SCAN+rVV10, and mostly in Mo and W dichalcogenides, a cell about twice as large moved formation energies and levels by 0.02 eV on average (under 1% of the mean energy or gap), though a shallow carrier's can move by 0.2. In that functional VASP repeated 49 formation energies to 0.02 eV on average (0.7% of their mean size), and 99 levels to under 0.01 eV (0.3% of the gap). In 59 cases from across this kind, a search with three times the starts found an HSE06 state that was over 0.1 eV lower (4% of a typical gap) at 10 of 195 charges, by up to 0.85 eV, though at none in a Mo or W dichalcogenide.", "definitions": "A defect counts as named while its guests stay near their sites and no other atom leaves its own by most of a bond. Other defects of the same atoms, such as swaps, weren't searched in full. Charge transition levels are thermodynamic, between the lowest shapes and spins found at each charge, and include the weakly screened energy of charging a sheet in vacuum. Of the band gaps, only the screened hybrid's and G₀W₀'s have that energy too, so a level just beyond another method's edge (a negative depth) can be inside a free sheet's gap. The screened hybrid's depths can be a few tenths of an eV too large, as its gap is mostly wider than G₀W₀'s and lacks spin–orbit coupling. A substrate or a dielectric would narrow the gap, and make donors and acceptors shallower. A carrier spreads over the cell if its mean weight on the outer half of the atoms is over 60% of that on all. A charge that is only such a carrier isn't counted, and a method that doesn't hold a charge has no value for its levels. A defect that is positive at mid-gap acts as a donor, and one that is negative as an acceptor, while a neutral one may still be a deep trap. There two charges are given where a level lies within 0.1 eV, and a neutral defect's spread carrier counts as given up. The screening length is 2π times the in-plane polarisability. One-electron levels are Kohn–Sham eigenvalues above that method's valence band, aligned by the far atoms with no charge correction. They're among the ten bands on either side of the last filled one, less those that spread over the cell. Without spin or spin–orbit coupling each holds two electrons. HSE06's solid reservoirs have r²SCAN+rVV10's cells, which are scaled to its own minimum unless they hold layers, chains or molecules. In a limit that is rich in one of the host's elements, the monolayer sets the other's, and no further compound is considered. A method in which the monolayer is unstable against its elements has no such limits. Heights count from the bent sheet, and nearest atoms are in Å from the defect's middle, with z along the normal. Moments are Hirshfeld's. A small v is a vacancy.", "notes": ["The functionals differ over magnetic metals, and HSE06 suits them least, so formation energies from metallic Mn are less sure, though the levels don't rest on that. In HSE06, r²SCAN+rVV10 and rev-vdW-DF2 that metal has 4.0, 2.8 and 0.5 μB, and a cohesion of 2.3, 3.3 and 4.0 eV an atom.", "Mn_P(+1) has opposed moments in HSE06, which favours them, so it may be a broken-symmetry stand-in for the true spin state.", "Mn_P(+1) ended with another shape in rev-vdW-DF2 than it started with.", "At the charge +2, r²SCAN+rVV10 didn't hold a further hole at the defect.", "At the charge -2, HSE06 didn't hold a further electron at the defect.", "In the screened hybrid the charge +1 is stable over less than 0.15 eV, which is within the method's error."], "host_values": {"lattice_constants_Å": {"HSE06": [3.284, 4.583], "r²SCAN+rVV10": [3.288, 4.587], "rev-vdW-DF2": [3.309, 4.541]}, "bonds_in_HSE06_Å": {"P–P": [2.2, 2.23]}, "band_gap_eV": {"HSE06": 1.6, "screened hybrid": 2.15, "r²SCAN+rVV10": 1.03, "rev-vdW-DF2": 0.78, "r²SCAN+rVV10 with spin–orbit coupling": 1.03, "G₀W₀ from r²SCAN, on HSE06's structure": 2.18}, "valence_band_from_the_vacuum_eV": {"HSE06": -5.46, "screened hybrid": -5.76, "r²SCAN+rVV10": -5.2, "rev-vdW-DF2": -5.16, "r²SCAN+rVV10 with spin–orbit coupling": -5.2}, "static_screening_length_in_r²SCAN+rVV10_Å": 32.4}, "formation_energy_when_neutral_eV": {"from α-Mn and black P": {"HSE06": 0.64, "r²SCAN+rVV10": 0.77, "rev-vdW-DF2": 1.37}, "with P from the monolayer itself": {"HSE06": 0.65, "r²SCAN+rVV10": 0.86, "rev-vdW-DF2": 1.47}}, "charge_with_the_Fermi_level_at_mid_gap": {"HSE06": "0 or -1", "screened hybrid": "0", "r²SCAN+rVV10": "0", "rev-vdW-DF2": "0"}, "charges_stable_within_the_gap": {"HSE06": [0, -1], "screened hybrid": [1, 0, -1]}, "charge_transition_levels": [{"transition": "(+1/0)", "from_the_vacuum_eV": {"HSE06": -5.79, "screened hybrid": -5.75, "rev-vdW-DF2": -5.37}, "above_the_valence_band_eV": {"HSE06": -0.33, "screened hybrid": 0.01, "rev-vdW-DF2": -0.22}, "below_the_conduction_band_eV": {"HSE06": 1.93, "screened hybrid": 2.14, "rev-vdW-DF2": 1.0}}, {"transition": "(0/-1)", "from_the_vacuum_eV": {"HSE06": -4.56, "screened hybrid": -4.49, "r²SCAN+rVV10": -4.36, "rev-vdW-DF2": -4.22, "r²SCAN+rVV10 with spin–orbit coupling": -4.36}, "above_the_valence_band_eV": {"HSE06": 0.9, "screened hybrid": 1.27, "r²SCAN+rVV10": 0.83, "rev-vdW-DF2": 0.93, "r²SCAN+rVV10 with spin–orbit coupling": 0.83}, "below_the_conduction_band_eV": {"HSE06": 0.7, "screened hybrid": 0.88, "r²SCAN+rVV10": 0.2, "rev-vdW-DF2": -0.15, "r²SCAN+rVV10 with spin–orbit coupling": 0.2}}], "agreement_of_the_methods": "HSE06, r²SCAN+rVV10 and rev-vdW-DF2 agree on the sign of the formation energy from the elements, and span 0.73 eV, or 53% of the largest. HSE06, screened hybrid, r²SCAN+rVV10 and rev-vdW-DF2 agree on its charge at mid-gap, though a level lies close to there. From the vacuum, the 3 functionals' (+1/0) levels span 0.42 eV, or 26% of HSE06's gap. From the vacuum, the 4 functionals' (0/-1) levels span 0.34 eV, or 21% of HSE06's gap.", "states": [{"charge": 1, "method": "HSE06", "net_spin_μB": 3, "structure": "One Mn lies 0.55 Å sideways from a site of P, with 5 P at 2.42, 2.47 (×2) and 2.88 (×2) Å. The sheet bends by 0.3 Å across the cell.", "largest_moments_μB": ["Mn 4.16", "P -0.26", "P -0.26", "P -0.16"], "Bader_charges_e": ["Mn +1.01"], "one_electron_levels_in_the_gap_eV": {"HSE06": ["0.21: up, empty, 85% on P, 15% on Mn", "0.34: up, empty, 90% on P, 10% on Mn", "1.53: up, empty, 95% on P, 5% on Mn", "1.45: down, empty, 79% on P, 21% on Mn"]}, "charge_correction_eV": 0.6, "nearest_atoms": ["Mn 0.00 0.00 0.79", "P -1.64 1.84 0.91", "P 1.63 1.85 0.91", "P 0.00 -0.37 -1.60", "P 1.58 -2.40 0.69", "P -1.59 -2.40 0.69", "P 1.68 -1.78 -1.45", "P -1.68 -1.78 -1.45", "P 3.31 0.44 0.75", "P -3.31 0.44 0.75"]}, {"charge": 0, "method": "HSE06", "net_spin_μB": 4, "structure": "One Mn lies 0.44 Å sideways from a site of P, with 4 P at 2.40, 2.44 (×2) and 2.90 Å. The sheet bends by 0.4 Å across the cell.", "largest_moments_μB": ["Mn 4.31", "P -0.18", "P -0.14"], "Bader_charges_e": ["Mn +1.01"], "one_electron_levels_in_the_gap_eV": {"HSE06": ["0.78: up, empty, 87% on P, 13% on Mn"], "r²SCAN+rVV10 with spin–orbit coupling": ["0.55: empty"]}, "nearest_atoms": ["Mn 0.00 0.00 0.74", "P -1.85 1.58 0.81", "P 1.58 1.81 1.10", "P -0.29 -0.52 -1.59", "P 1.36 -2.56 0.71", "P 1.46 -1.85 -1.40", "P -1.86 -2.60 0.62", "P 3.19 0.38 0.86", "P -3.53 0.23 0.63"], "next_states_found": [{"higher_by_eV": {"HSE06": 0.44}, "net_spin_μB": 6, "structure": "One Mn lies 0.26 Å sideways from a site of P, with 3 P at 2.45 Å. The sheet bends by 0.4 Å across the cell."}]}, {"charge": -1, "method": "HSE06", "net_spin_μB": 5, "structure": "One Mn lies 0.07 Å inwards and 0.25 Å sideways from a site of P, with 3 P at 2.45 Å. The sheet bends by 0.4 Å across the cell.", "largest_moments_μB": ["Mn 4.55", "P 0.06", "P 0.06"], "Bader_charges_e": ["Mn +1.02"], "one_electron_levels_in_the_gap_eV": {"HSE06": ["0.23: up, filled, 83% on P, 17% on Mn", "0.40: up, filled, 90% on P, 10% on Mn", "0.00: down, filled, 100% on P"], "r²SCAN+rVV10 with spin–orbit coupling": ["0.34: filled", "0.49: filled"]}, "charge_correction_eV": 0.61, "nearest_atoms": ["Mn 0.00 0.00 0.74", "P -1.80 1.62 1.13", "P 1.80 1.62 1.13", "P 0.00 -0.71 -1.59", "P 1.63 -2.74 0.59", "P -1.63 -2.74 0.59", "P 3.36 0.16 0.79", "P -3.36 0.16 0.78", "P 1.66 2.48 -0.91", "P -1.66 2.49 -0.91"]}], "lowest_neutral_shapes_of_the_search": [{"method": "r²SCAN+rVV10, roughly, in the small cell", "above_the_lowest_eV": 0.0, "net_spin_μB": 4, "structure": "One Mn lies 0.26 Å inwards and 0.36 Å sideways from a site of P, with 3 P at 2.34 and 2.38 (×2) Å. The sheet bends by 0.2 Å across the cell."}, {"method": "r²SCAN+rVV10, roughly, in the small cell", "above_the_lowest_eV": 0.47, "net_spin_μB": 2, "structure": "One Mn lies 0.15 Å inwards and 0.48 Å sideways from a site of P, with 5 P at 2.26 (×3) and 2.90 (×2) Å. The sheet bends by 0.2 Å across the cell."}, {"method": "r²SCAN+rVV10, roughly, in the small cell", "above_the_lowest_eV": 0.65, "net_spin_μB": 4, "structure": "One P lies 0.18 Å outwards and 1.08 Å sideways from a site of P, with 2 P at 2.25 and 2.30 Å and 1 Mn at 2.33 Å. From it, that site's other neighbours are 1 P at 3.49 Å. One Mn lies 0.08 Å inwards and 1.38 Å sideways from a site of P, with 5 P at 2.33 (×2), 2.36, 2.48 and 2.82 Å. From it, that site's other neighbours are 1 P at 3.83 Å. Those two sites are 2.21 Å apart, in one plane of atoms. The sheet bends by 0.2 Å across the cell."}, {"method": "r²SCAN+rVV10, roughly, in the small cell", "above_the_lowest_eV": 0.75, "net_spin_μB": 4, "structure": "One P lies 0.69 Å outwards and 1.29 Å sideways from a site of P, with 2 P at 2.20 and 2.35 Å and 1 Mn at 2.37 Å. From it, that site's other neighbours are 1 P at 3.68 Å. One Mn lies 0.62 Å inwards and 0.82 Å sideways from a site of P, with 5 P at 2.37 (×2), 2.42, 2.45 and 2.48 Å. Those two sites are 2.20 Å apart, in one plane of atoms. The sheet bends by 0.4 Å across the cell."}], "run_times": ["r²SCAN+rVV10 single point in our DFT code (48 atoms): 12 s on 4 vCPUs (AMD EPYC).", "r²SCAN+rVV10 rough relaxations of the search, up to eight in turn, in our DFT code, 21 runs (48 atoms): 201 to 1,082 s each on 4 vCPUs (AMD EPYC 9755).", "relaxations with a learned potential, and not DFT (48 atoms): 3 s on one shared H100.", "r²SCAN+rVV10 single point in our DFT code, 4 runs (144 atoms): 32 to 171 s each on 16 vCPUs (AMD EPYC, AMD EPYC 9755).", "r²SCAN+rVV10 relaxation in our DFT code, 15 runs (144 atoms): 314 to 646 s each on 16 vCPUs (AMD EPYC 9755).", "HSE06 single point in our DFT code (144 atoms): 13 s on one H200.", "HSE06 relaxation in our DFT code, 8 runs (144 atoms): 18 to 40 s each on one H100.", "HSE06 search for a lower electronic state in our DFT code, 3 runs (144 atoms): 37 to 38 s each on one H100.", "screened hybrid single point in our DFT code (144 atoms): 35 s on one H200.", "screened hybrid single point with a search for a lower electronic state in our DFT code, 3 runs (144 atoms): 93 to 125 s each on one H100.", "rev-vdW-DF2 single point in our DFT code (144 atoms): 20 s on 16 vCPUs (AMD EPYC).", "rev-vdW-DF2 relaxation with a search for a lower electronic state in our DFT code, 3 runs (144 atoms): 400 to 442 s each on 16 vCPUs (AMD EPYC 9755).", "r²SCAN+rVV10 search for a lower electronic state in our DFT code, 2 runs (144 atoms): 428 to 631 s each on 16 vCPUs (AMD EPYC 9755).", "r²SCAN+rVV10 spin–orbit single point in our DFT code (144 atoms): 10 s on one H100.", "r²SCAN+rVV10 spin–orbit single point with a search for a lower electronic state in our DFT code, 2 runs (144 atoms): 27 to 34 s each on one H100."]}